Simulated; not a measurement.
{"material": "amorphous Zr₀.₉P₀.₁O₂.₀₅ on Ge", "family": "amorphous insulators on silicon, germanium and other cubic channels", "design": {"channel": "Ge", "host": "Zr", "guest": "P", "share": 0.1, "nitrogen": 0}, "what": "band alignment of amorphous Zr₀.₉P₀.₁O₂.₀₅ and Ge(001), as the mean of 10 stacks", "method": "A stack is periodic, with two abrupt interfaces on Ge(001), and has no native oxide, interlayer, hydrogen or fixed charge. The insulator has just enough extra anions to take the electrons of the faces' cut bonds. The insulator was melted and quenched between the faces by the learned potential PET-MAD, with every mass set to 25 u, under restraints that keep the channel whole, its back bonds free of anions, the anions apart and the film unpolarised. Then r²SCAN relaxed it for up to about eight steps at one k-point, with the channel's inner planes held, and lined up the two sides by the potentials at their atoms. The insulator's edges are medians over 6 cells of the glass alone, which PET-MAD quenched and r²SCAN relaxed. They are from PBE0 with 1/ε∞ of exact exchange, in one snapshot of PET-MAD's zero-point and 300 K vibrations. The channel's edges are HSE06's at r²SCAN's lattice, with the valence edge raised as spin–orbit coupling raises r²SCAN's. The code is our DFT code, but for the channel's lattice and spin–orbit shift and the glass's ε∞, which are VASP's. The optical permittivity is from r²SCAN in VASP.", "check_against_measurements": {"summary": "This method failed its check, against internal photoemission from one group on 12 channels and photoemission from seven groups on silicon. Between channels, a change in the insulator's conduction edge over the channel's valence edge was 0.68 eV off (root mean square), where 0.5 was allowed and predicting no change gives 0.70. A change of insulator was 0.69 eV off for electrons, against 0.64, and 0.87 for holes, against 0.92. Without silica, both were about twice as far off as predicting no change. Against internal photoemission, the conduction edges of insulators other than silica lay 0.5 eV too low on silicon, on average, and 0.5 eV too high on germanium. Barriers for holes were 0.7 eV too high on average, and Al₂O₃'s and HfO₂'s on silicon 0.9 to 2.3 eV too high. Nine of the alloy channels weren't compared, SiGe among them. The channel's gap, which the barrier for electrons subtracts, is unchecked, as are the density, the permittivity and the bonds.", "properties": {}}, "caveats": ["The potential feels no long-range field, and it sets where the ions near the interface end up, and so the interface's dipole. Melting eight pairs again in r²SCAN moved their mean barriers by up to 0.7 eV, and the standard errors leave that out.", "A stack has a gap if r²SCAN gives it over 0.3 eV at its one k-point. The others are averaged in, and the mean is unsound if they are the majority.", "By our own rule, a cell is partly crystallised if its cations' strongest Bragg peak is over half a perfect crystal's. Glassy ones have 0.15 to 0.4 of it, and some lie between.", "The hybrid's gaps of these glasses can miss those of real films by about 2 eV either way. Silica's is 9.9 eV against a measured 8.9 (Afanas'ev and Stesmans, 2000)."], "percent_of_stacks_with_a_gap": 100.0, "channel_gap_ev": 0.618, "values": {"electron_barrier_ev": 2.215, "hole_barrier_ev": 2.963, "insulator_gap_ev": 5.796, "density_g_cm3": 4.773, "optical_permittivity": 4.103}, "standard_errors_of_sampling": {"electron_barrier_ev": 0.091, "hole_barrier_ev": 0.092, "insulator_gap_ev": 0.059, "density_g_cm3": 0.04, "optical_permittivity": 0.013}, "standard_deviation_between_stacks_ev": 0.263, "with_the_glass_edges_from": {"r2scan": {"electron_barrier_ev": 1.571, "hole_barrier_ev": 2.108}, "hse06": {"electron_barrier_ev": 1.883, "hole_barrier_ev": 2.829}, "dielectric_dependent_pbe0_at_rest": {"electron_barrier_ev": 2.237, "hole_barrier_ev": 3.186}}, "partly_crystallised_but_counted_with_the_rest": {"stacks": "0 of 10", "cells_of_the_glass": "0 of 6"}, "definitions": "The barrier for holes is the channel's valence edge less the insulator's, and that for electrons is the insulator's conduction edge less the channel's. By our own rule, the glass's valence edge passes over one filled level for every 20 anions, which in oxides usually puts it 0.2 to 0.7 eV under the highest, and with nitrogen can put it further. Its conduction edge passes over up to as many empty levels that are spread over fewer than ten atoms.", "run_times": ["r²SCAN and HSE06 on the channel's crystal in our DFT code (8 atoms): 44 s on 16 vCPUs (Intel Xeon).", "melt, quench and vibrations of the glass with PET-MAD, 6 runs (107 atoms): 3,050 to 3,135 s each on 4 vCPUs (AMD EPYC).", "r²SCAN relaxation of the glass in our DFT code, 6 runs (107 atoms): 244 to 1,217 s each on 16 vCPUs (AMD EPYC, Intel Xeon).", "levels of the glass in our DFT code, once with HSE06 and twice with dielectric-dependent PBE0, 6 runs (107 atoms): 232 to 484 s each on 16 vCPUs (AMD EPYC, Intel Xeon).", "melt and quench of the insulator on the channel with PET-MAD, 10 runs (226 atoms): 833 to 1,445 s each on 16 vCPUs (AMD EPYC).", "r²SCAN relaxation of the stack in our DFT code, 10 runs (226 atoms): 252 to 714 s each on 16 vCPUs (AMD EPYC, Intel Xeon)."]}